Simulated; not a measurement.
{"material": "amorphous W₆₄Ta₃₆", "family": "amorphous metals", "design": {"base": "Ta", "second": "W", "second_percent": 64, "third": null, "third_percent": 0, "fourth": null, "fourth_percent": 0}, "nominal_atomic_percent": {"Ta": 36.0, "W": 64.0}, "method": "One cell of this glass, which learned potentials quenched from the melt and DFT then relaxed. One cell's values scatter about the glass's. So fast a quench leaves more disorder than a real glass has, and the composition may really crystallise or unmix. VASP then calculated the cells in r²SCAN at one k-point, without spin. A cell counts as relaxed if no force is over 0.15 eV/Å. A learned potential proposes how the ions follow a strain, and directions in which it slides are pinned. That can leave one cell's modulus a fifth too high. The moduli are Voigt's averages, an upper bound. Neighbours are counted within the mean of their solid-angle shells, and their means are over the atoms. The mean bond length is over all those pairs. The check against measurements used each kind of bond's median instead, and not this mean. The formation energy is from the elements' crystals and molecules, whose runs had their own cutoff and k-meshes, with no correction.", "check_against_measurements": {"summary": "Against measurements on amorphous metals, this method's mean error, and its root-mean-square error in a change, were: density 3% high and 9% (31 cases); Young's modulus 9% low and 17% (58 cases, and 2 with no value). Over amorphous materials of all sorts, they were 1% high and 2% for 50 bond lengths, and 1% high and 13% for 53 coordination numbers. No formation energy or thermal conductivity was compared. Magnetisations were compared almost only for alloys rich in Fe, Co and Ni. The spins start parallel, so a dilute alloy can keep a moment here and really be no ferromagnet, as Co₄₅Y₅₅ did, with 0.12 T.", "properties": {"density": {"bar": "missed, with an error in a change of 9%, against a bar of 5.5% and 80% for predicting no change", "least_change_taken_as_resolved": "10%"}, "Young's modulus": {"bar": "missed, with an error in a change of 17% (20% among films), against a bar of 11% and 81% for predicting no change", "least_change_taken_as_resolved": "22%"}}}, "atoms_in_the_cell": {"Ta": 36, "W": 64}, "density_g_per_cm3": 17.595, "youngs_modulus_gpa": null, "mean_coordination": 12.78, "mean_bond_length_angstrom": 2.958, "formation_energy_ev_per_atom": 0.313, "bulk_modulus_gpa": null, "shear_modulus_gpa": null, "failures": [], "structure_from_the_learned_potential": {"cubic_cell_side_angstrom": 11.989, "positions_angstrom": {"Ta": [[9.708, 10.713, 9.217], [0.31, 4.325, 7.836], [6.578, 3.183, 3.27], [3.556, 6.682, 10.585], [2.581, 9.645, 3.161], [0.056, 4.652, 5.075], [6.475, 6.83, 9.12], [9.198, 4.781, 8.931], [8.348, 11.932, 11.935], [6.766, 11.586, 9.414], [7.702, 2.17, 8.14], [6.908, 9.7, 5.588], [5.465, 5.998, 2.848], [9.325, 7.759, 9.099], [9.934, 9.007, 6.279], [7.784, 7.831, 1.37], [0.559, 9.006, 1.427], [10.169, 9.02, 11.562], [0.135, 1.908, 6.092], [11.982, 10.034, 3.997], [8.703, 0.942, 2.723], [5.717, 0.019, 6.946], [9.808, 3.253, 3.816], [11.201, 6.652, 7.028], [1.603, 9.155, 6.303], [4.46, 1.504, 4.879], [9.002, 2.29, 10.494], [7.453, 9.109, 10.901], [4.765, 2.41, 7.84], [10.035, 6.331, 4.311], [3.769, 0.061, 9.682], [4.324, 11.546, 2.446], [4.645, 4.61, 5.373], [10.939, 1.958, 1.16], [2.735, 0.098, 6.977], [3.176, 7.443, 1.68]], "W": [[6.198, 1.207, 1.645], [10.564, 11.06, 1.58], [1.082, 7.866, 11.079], [7.296, 9.251, 8.121], [7.83, 7.779, 4.024], [3.604, 7.507, 4.669], [2.958, 10.267, 0.048], [1.579, 1.178, 11.206], [2.397, 5.142, 3.412], [0.569, 10.518, 11.101], [3.542, 4.763, 0.781], [1.108, 6.022, 0.873], [3.993, 7.135, 7.649], [3.782, 2.975, 2.769], [5.123, 8.97, 0.824], [5.921, 3.897, 0.651], [2.024, 6.032, 6.129], [9.392, 1.342, 5.596], [4.169, 10.582, 5.103], [6.654, 4.705, 7.329], [8.3, 5.338, 2.11], [1.939, 0.144, 4.387], [7.394, 10.42, 2.065], [5.838, 6.559, 11.986], [11.769, 8.983, 8.723], [11.388, 11.267, 6.444], [0.765, 7.32, 3.778], [6.34, 4.242, 9.935], [4.924, 9.158, 10.106], [2.498, 9.486, 9.126], [2.456, 3.141, 5.843], [11.25, 0.622, 3.718], [6.99, 2.457, 5.731], [10.611, 6.841, 1.184], [11.286, 6.225, 10.116], [10.656, 4.471, 11.958], [4.599, 9.635, 7.497], [7.525, 5.09, 4.762], [11.678, 2.909, 10.169], [8.308, 2.982, 0.918], [9.977, 8.74, 2.788], [6.695, 0.056, 4.267], [3.779, 3.207, 10.51], [0.966, 2.578, 3.399], [9.568, 4.027, 6.421], [1.548, 4.718, 10.482], [6.179, 1.791, 10.81], [1.321, 0.002, 1.721], [8.353, 6.794, 6.734], [1.896, 2.25, 8.612], [1.54, 6.899, 8.618], [3.362, 4.659, 8.237], [5.892, 7.185, 5.852], [9.257, 10.793, 4.329], [1.382, 3.21, 0.837], [8.439, 11.535, 6.997], [5.63, 11.345, 11.848], [0.616, 11.854, 8.706], [10.477, 1.7, 8.184], [8.403, 5.873, 11.301], [11.523, 4.693, 2.477], [5.484, 8.972, 3.39], [10.861, 0.317, 11.042], [3.799, 1.433, 0.467]]}}, "structure_relaxed_by_dft": {"cubic_cell_side_angstrom": 11.993, "positions_angstrom": {"Ta": [[9.694, 10.723, 9.271], [0.268, 4.308, 7.811], [6.628, 3.224, 3.262], [3.974, 6.167, 10.228], [2.483, 9.632, 3.14], [11.991, 4.39, 5.004], [6.601, 6.861, 9.157], [9.27, 4.842, 8.975], [8.315, 0.025, 11.907], [6.781, 11.604, 9.419], [7.726, 2.222, 8.149], [6.919, 9.785, 5.623], [5.451, 6.004, 2.909], [9.332, 7.789, 9.193], [9.881, 9.041, 6.384], [7.655, 7.862, 1.418], [0.485, 8.879, 1.337], [10.037, 9.042, 11.669], [0.248, 1.748, 6.277], [11.87, 9.932, 4.035], [8.713, 0.976, 2.669], [5.772, 0.08, 6.926], [9.587, 3.388, 3.697], [11.228, 6.692, 7.033], [1.634, 9.091, 6.243], [4.403, 1.52, 4.841], [9.032, 2.361, 10.507], [7.378, 9.172, 10.952], [4.765, 2.425, 7.845], [10.089, 6.329, 4.359], [3.838, 0.137, 9.711], [4.142, 11.704, 2.505], [4.639, 4.614, 5.367], [10.945, 2.013, 1.117], [2.824, 0.049, 7.073], [3.176, 7.384, 1.845]], "W": [[6.161, 1.258, 1.639], [10.501, 11.047, 1.637], [1.936, 7.895, 10.989], [7.305, 9.299, 8.171], [7.85, 7.822, 4.109], [3.627, 7.502, 4.693], [2.908, 10.507, 0.039], [1.48, 1.016, 11.224], [2.357, 5.163, 3.382], [0.459, 10.191, 10.999], [3.471, 4.932, 0.694], [0.999, 6.09, 0.841], [3.995, 7.107, 7.549], [3.965, 3.186, 2.726], [4.983, 9.071, 0.877], [5.873, 3.99, 0.608], [1.935, 5.986, 6.023], [9.413, 1.439, 5.515], [4.173, 10.565, 5.131], [6.639, 4.727, 7.367], [8.293, 5.416, 2.149], [1.781, 11.855, 4.601], [7.327, 10.495, 2.028], [5.805, 6.673, 0.036], [11.778, 8.872, 8.788], [11.345, 11.233, 6.509], [0.752, 7.248, 3.727], [6.409, 4.307, 9.946], [4.777, 9.132, 10.176], [2.48, 9.714, 9.038], [2.442, 3.115, 5.804], [11.316, 0.708, 3.731], [6.986, 2.511, 5.74], [10.474, 6.757, 1.245], [11.436, 6.419, 10.198], [10.746, 4.537, 11.86], [4.64, 9.665, 7.535], [7.518, 5.147, 4.81], [11.753, 2.828, 10.205], [8.262, 3.049, 0.884], [9.899, 8.712, 2.761], [6.657, 0.063, 4.221], [3.737, 3.121, 10.508], [1.576, 2.205, 3.249], [9.558, 4.085, 6.448], [1.565, 4.746, 10.413], [6.119, 1.825, 10.791], [1.143, 11.806, 1.735], [8.384, 6.803, 6.785], [1.909, 2.237, 8.609], [1.629, 6.917, 8.541], [3.248, 4.588, 8.06], [5.926, 7.21, 5.848], [9.249, 10.862, 4.316], [1.421, 3.231, 0.816], [8.531, 11.588, 6.966], [5.577, 11.388, 11.894], [0.592, 11.843, 8.769], [10.441, 1.539, 8.283], [8.374, 5.878, 11.3], [11.561, 4.581, 2.429], [5.484, 9.028, 3.41], [10.936, 0.241, 11.156], [3.718, 1.494, 0.535]]}}, "notes_on_the_results": {"why_null": "Values of youngs_modulus_gpa, bulk_modulus_gpa and shear_modulus_gpa that aren't known to be sound are left out."}, "run_times": ["melt and quench on the learned potential PET-MAD-S 1.6, 6 runs (100 atoms): 5,080 to 9,577 s each on 4 vCPUs (AMD EPYC, Intel Xeon).", "r²SCAN relaxation in VASP, 6 runs (100 atoms): 1,112 to 2,699 s each on 16 vCPUs (AMD EPYC, Intel Xeon).", "r²SCAN elastic constants in VASP, 6 runs (100 atoms): 1,158 to 3,720 s each on 16 vCPUs (AMD EPYC, Intel Xeon)."]}